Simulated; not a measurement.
{"formula": "Sc6PtAl3", "space_group": "P2_1/m", "property": "plasma frequency and Fermi velocity", "method": {"name": "r²SCAN", "program": "The DFT code and BoltzTraP2 26.3.1", "known_error": "In our tests on 28 metals, its plasma frequencies missed the measured ones by 13% in the median and were mostly too high, most of all in the magnets Fe and FeSn, at 1.7 and 2.6 times the measured."}, "notes": ["BoltzTraP2 interpolated the bands from 1045 irreducible k-points. The sums over the Fermi surface are at 300 K, without spin–orbit coupling. The plasma frequency is Drude's, unscreened. All electrons are taken to have one mean free path λ, which isn't calculated. Correlations that make electrons heavier are left out.", "These are the figures of the magnetic order that is given, and can change much with that order."], "caution": "The crystal's structure or ground state is in some doubt; see the notes after the results.", "values": {"plasma_frequency_eV": 1.8, "rms_fermi_velocity_1e5_m_per_s": 1.76, "resistivity_times_mean_free_path_1e-16_ohm_m2": 29.2, "lowest_plasma_frequency_eV": 1.39, "highest_plasma_frequency_eV": 2.23, "resistivity_times_mean_free_path_along_best_axis_1e-16_ohm_m2": 19.6, "resistivity_times_mean_free_path_along_worst_axis_1e-16_ohm_m2": 48.1, "spin_polarisation_of_current_percent": -2}, "structure": {"cell": {"a": 8.341, "b": 4.82, "c": 10.551, "beta": 109.37}, "sites": [["Sc", "2e", 0.0408, 0.25, 0.4195], ["Sc", "2e", 0.2609, 0.25, 0.0021], ["Sc", "2e", 0.3617, 0.25, 0.3381], ["Sc", "2e", 0.4019, 0.25, 0.6353], ["Sc", "2e", 0.6565, 0.25, 0.1929], ["Sc", "2e", 0.8309, 0.25, 0.834], ["Pt", "2e", 0.5513, 0.25, 0.9103], ["Al", "2e", 0.0996, 0.25, 0.7148], ["Al", "2e", 0.7292, 0.25, 0.5273], ["Al", "2e", 0.976, 0.25, 0.127]], "relaxed_in": "r²SCAN", "starting_structure": "a calculated one from the Alexandria database"}, "ground_state": {"method": "r²SCAN", "program": "dft", "energy_above_hull_meV_per_atom": 65, "magnetic_order": "ferromagnetic", "kind_of_order_is_decided_in_this_method": false}, "notes_on_the_results": {"notes": ["The plasma frequency is 2.23 eV along b, 1.69 at 7° from a and 1.39 at 7° from the normal to the ab plane, with a root mean square of 1.80.", "The resistivity times λ is 19.6 × 10⁻¹⁶ Ω m² along b, 32.3 at 6° from a and 48.1 at 6° from the normal to the ab plane, with a harmonic mean of 29.2.", "The mean plasma frequency is 1.26 eV for the majority spin and 1.28 eV for the minority spin, which add in squares. In these sums the two spins have 0.44 and 0.36 states per eV and atom, with root-mean-square velocities of 1.66 and 1.87 × 10⁵ m/s. With one relaxation time, the current's spin polarisation is 2%, in favour of the minority spin.", "The remaining notes are on the crystal's structure and ground state.", "The magnetic order is undecided, since the lowest states are too close to rank with confidence. DFT often gives a metal weak moments that the real one lacks, so this one's may not be real."]}, "run_times": {"this_property": ["r²SCAN single point with band energies, 8 runs (20 atoms, 240 k-points, spin-polarised): from 71 s (bands at 59 k-points) to 3.4 min (bands at 155 k-points) on 16 vCPUs, summing to 17 min.", "BoltzTraP2, band interpolation and Boltzmann transport, 4 runs (20 atoms, 22 bands): from 3 s (59 irreducible k-points) to 7 s (1,045 irreducible k-points) on 4 vCPUs (AMD EPYC), summing to 19 s.", "Together these used 4.5 vCPU-hours."]}}